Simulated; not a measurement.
{"formula": "CsEuS2", "space_group": "R-3m", "property": "surface energy and work function", "of": {"face": "(1 0 -1 4)", "termination": "S, with CsEu at 0.28 Å beneath it as cut"}, "method": {"name": "r²SCAN+rVV10 on a slab", "program": "dft", "known_error": "In our r²SCAN tests on four faces of Fe and Ni, work functions were 0.25 to 1.0 eV too low, and Fe's mean surface energy matched measurement; other magnets' are untested."}, "notes": ["The slab was started in the crystal's magnetic order, and no other was tried at the face.", "Its f electrons can settle in other orbitals than the crystal's, which isn't checked directly. In our tests that moved a metal's surface energy by about 0.1 J/m², and made an oxide's far too high.", "The surface stress is rough: in our test on one face of a metal, it went from 0.8 to 1.9 N/m with the mesh and the thickness.", "The moments are sizes, for each element's outermost atoms, however deep those lie. Each is within a sphere whose radius is about 0.4 of its atom's shortest bond, so a change in that bond at the face changes the value by that alone.", "The cut breaks 5.1 Cs–S (3.49 Å) and 5.1 Eu–S (2.83 Å) bonds per nm², for the two new faces together.", "The slab is bare and stoichiometric. A learned potential (PET-OMat) chose its cut and starting positions, from which r²SCAN+rVV10 relaxed it. A reconstruction may have been missed, and no other thickness was tried.", "The remaining notes are on the crystal's structure and ground state.", "r²SCAN can make the volume of a compound of divalent Eu 5% too small. It also binds trivalent Eu too weakly, by about 0.6 eV for each Eu atom beyond its usual error, in our test against measurement."], "caution": "The crystal's structure or ground state is in some doubt; see the notes after the results.", "values": {"surface_energy_J_per_m2": 0.44, "work_function_eV": 4.33, "tensile_surface_stress_averaged_over_directions_N_per_m": 0.5, "outer_atoms_move_out_from_slab_middle_A": {"S": -0.05}, "moment_within_spheres_of_topmost_atoms_μB": {"Eu": 6.34}, "their_moment_within_spheres_in_the_crystal_μB": {"Eu": 6.32}}, "structure": {"cell": {"a": 4.202, "c": 23.8}, "sites": [["Cs", "3a", 0, 0, 0], ["Eu", "3b", 0, 0, 0.5], ["S", "6c", 0, 0, 0.2277]], "relaxed_in": "r²SCAN+rVV10", "starting_structure": "a calculated one from the Materials Project", "slab": {"atoms": 16, "thickness_A": 12.4, "surface_cell": {"a": 4.2, "b": 9.3, "gamma": 90.0}}}, "ground_state": {"method": "r²SCAN+rVV10", "program": "dft", "energy_above_hull_meV_per_atom": 30, "magnetic_order": "ferromagnetic", "kind_of_order_is_decided_in_this_method": false}, "notes_on_the_results": {"notes": ["The remaining notes are on the crystal's structure and ground state.", "Its Eu has a moment of about 6 μB, which marks it as trivalent, or nearly so. The real trivalent ion has no moment in its ground state, since its orbital moment, which is left out here, cancels its spin. r²SCAN+rVV10 also puts its one empty majority-spin 4f level at or just above the Fermi level, which closes any real gap or makes it far too narrow.", "The magnetic order is undecided, since the lowest states are too close to rank with confidence.", "r²SCAN puts europium's filled 4f states too high, which often closes a gap, and then makes its magnetic order unreliable. In that functional the crystal's electrons nearly fill whole bands, so the real one may well be a semiconductor.", "r²SCAN+rVV10 can choose the wrong magnetic order in a metal."]}, "run_times": {"this_property": ["The learned potential PET-OMat, first guess at the structure, which DFT may not use (4 atoms): 8 s on 4 vCPUs (AMD EPYC).", "The learned potential PET-OMat, screening and relaxations of candidate slabs, 3 runs (at most 96 atoms): from 19 s (1 face) to 2.0 min (13 faces) on 16 vCPUs, summing to 3.1 min.", "r²SCAN+rVV10 relaxation in a fixed cell, 3 runs (spin-polarised, cell with vacuum): from 29 s (16 atoms, 45 k-points, 4 steps) to 1.9 min (24 atoms, 25 k-points, 5 steps) on 16 vCPUs (AMD EPYC), summing to 3.0 min.", "r²SCAN+rVV10 single point, 6 runs (spin-polarised): from 31 s (4 atoms, 1,638 k-points) to 2.0 min (24 atoms, 49 k-points, cell with vacuum) on 16 vCPUs (AMD EPYC), summing to 5.9 min.", "Together these used 3.2 vCPU-hours.", "These runs were for 3 cuts of its faces together."]}}